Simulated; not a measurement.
{"formula": "Ba3InSb3", "space_group": "Cmce", "property": "electric field gradients and quadrupole couplings", "method": {"name": "r²SCAN+rVV10", "program": "dft", "known_error": "In our tests on 74 crystals, 83 quadrupole couplings of various elements lay typically 10% from the measured ones, and within 25% four times in five, though small ones can be far off."}, "notes": ["The gradients are for atoms at rest. Vzz is the tensor's principal value of largest size. A coupling is the size of eQVzz/h, for the isotope's tabulated quadrupole moment Q (Stone, IAEA, INDC(NDS)-0833, 2021). A site's number counts its element's sites in the structure's order.", "Spin–orbit coupling is left out, which can move the gradients at and beside In and Sb. In our tests it moved some heavy elements' by next to nothing, and Bi's in Bi₂Se₃ by over half.", "The remaining notes are on the crystal's structure and ground state.", "The ground state's band edges weren't searched for again with spin–orbit coupling, so its gap with that may be too wide. The ground state's two gaps alone don't show whether spin–orbit coupling has inverted the bands.", "With spin–orbit coupling a gap in r²SCAN+rVV10 is usually too narrow, unless the bands are inverted, so it needn't be nearer the real one than the gap without."], "caution": "Some of these results are doubtful; see the notes after them.", "structure": {"cell": {"a": 21.546, "b": 7.298, "c": 14.285}, "sites": [["Ba", "8f", 0, 0.1905, 0.1455], ["Ba", "16g", 0.1753, 0.1972, 0.8707], ["In", "8d", 0.4127, 0, 0], ["Sb", "8f", 0, 0.2144, 0.3924], ["Sb", "16g", 0.1615, 0.2138, 0.6239]], "relaxed_in": "r²SCAN+rVV10", "starting_structure": "a calculated one from the Alexandria database"}, "values": {"sites": {"Ba1": {"Vzz_1e21_V_per_m2": 4.58, "asymmetry": 0.83, "isotope": "137Ba", "quadrupole_coupling_size_MHz": 26.2, "highest_NQR_line_MHz": 14.5}, "Ba2": {"Vzz_1e21_V_per_m2": 3.68, "asymmetry": 0.69, "isotope": "137Ba", "quadrupole_coupling_size_MHz": 21.0, "highest_NQR_line_MHz": 11.3}, "In": {"Vzz_1e21_V_per_m2": -4.01, "asymmetry": 0.69, "isotope": "115In", "quadrupole_coupling_size_MHz": 74.9, "highest_NQR_line_MHz": 12.0}, "Sb1": {"Vzz_1e21_V_per_m2": -23.3, "asymmetry": 0.35, "Vzz_axis": "at 90° to its shortest bond (to In)", "isotope": "121Sb", "quadrupole_coupling_size_MHz": 306, "highest_NQR_line_MHz": 89.7}, "Sb2": {"Vzz_1e21_V_per_m2": 26.2, "asymmetry": 0.17, "Vzz_axis": "towards a neighbouring In", "isotope": "121Sb", "quadrupole_coupling_size_MHz": 344, "highest_NQR_line_MHz": 103}}}, "ground_state": {"method": "r²SCAN+rVV10", "program": "dft", "energy_above_hull_meV_per_atom": 0, "magnetic_order": "none"}, "notes_on_the_results": {"notes": ["By Löwdin's projections, Sb1's p orbital along the axis of Vzz holds 1.46 electrons, and the two across it 1.17 each on average; Sb2's p orbital along the axis of Vzz holds 1.09 electrons, and the two across it 1.41 each on average. These counts move charge from anions to cations, so they compare only between sites with like neighbours, and to about 0.03 electron. In our tests such counts followed large changes of a gradient, but not always those of about 10%.", "Where the asymmetry is near 1, Vzz's sign and axis say little.", "The remaining notes are on the crystal's structure and ground state.", "In r²SCAN+rVV10, a gap as narrow as this crystal's is often half the real one, or less."]}, "run_times": {"this_property": ["r²SCAN+rVV10 single point with electric field gradients (28 atoms, 45 k-points): 29 s on 16 vCPUs (AMD EPYC).", "r²SCAN+rVV10 single point (28 atoms, 45 k-points): 44 s on 16 vCPUs (AMD EPYC).", "Together these used 19 vCPU-minutes."]}}